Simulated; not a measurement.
{"subject": "Diffusion of one Ti adatom on Si(111), with one Cl on each top Si atom", "series": ["Adatoms on Si(111), with one Cl on each top Si atom, in which the adatom changes"], "substrate": "The cell has Cl₉H₉Si₅₄ and one adatom, in 11.53 × 11.53 Å at 120°, and is 26.1 Å high. The slab was cut from the bulk crystal, with 3 bilayers and an H-capped back. The lowest bilayer and its H are held. Its lattice constants are r²SCAN+rVV10's. The clean slab was relaxed in each semilocal method, also from one random shake, which found nothing lower by over 0.02 eV.", "method": {"r²SCAN+rVV10": "Plane-wave PAW in the DFT code, with a cutoff of 510 eV (the middle of a smooth one), 2 × 2 k-points centred on Γ, Gaussian smearing of 0.01 eV extrapolated to zero, and a dipole correction. Spin is collinear, with a free moment. Each site and saddle is converged to 0.03 eV/Å on DFT's own forces, and each saddle's DFT curvature along its path is negative or nearly zero, unless a doubt says otherwise. Forces had an SCF tolerance of 1e-6 eV an atom, which is looser than the default. Each energy had the default, and the program's search for lower electronic states.", "rev-vdW-DF2": "Converged in the same way in the same cell, with a cutoff of 510 eV. Its points began at r²SCAN+rVV10's, and it had no search of its own for other sites or paths.", "PBEsol": "Converged in the same way in the same cell, with a cutoff of 510 eV. Its points began at r²SCAN+rVV10's, and it had no search of its own for other sites or paths.", "HSE06+D3(BJ)": "Single points on r²SCAN+rVV10's structures, at 510 eV, with the search for lower electronic states. D3 has its published weights, under which its coefficients can jump along a path, so the barriers are HSE06's without it. Only each route's highest saddle was repeated.", "search": "The learned potential PET-MAD-S v1.6.0 and then PET-OMAD-S v1.0.0, corrected to this case's 11 r²SCAN+rVV10 points, proposed the structures. From 8 unlike places it found 1 site and traced 1 path between sites. Exchange with the surface's atoms isn't covered. Every energy here is DFT's, but which sites a saddle joins, and the stability of each point in other directions, rest on that corrected potential. Two uncorrected potentials also relaxed starts on and between the surface's caps, and gave no new low site. Routes that stop at a minimum beneath the surface weren't sought.", "left_out": "The energies have no zero-point or thermal part, and no spin–orbit coupling. The cell is neutral, and the surface has no defects but those named."}, "known_errors": ["Against 87 measured barriers on flat faces, mostly of metals, r²SCAN+rVV10's median error is 26% (0.08 eV), more often too high than too low, which misses our mark of 20%. Between cases that share an adatom or a substrate and differ by over 0.1 eV, it has the right order in 169 of 186 pairs, with a mean error of 47% of the mean difference. The measurements have errors too, and those of different laboratories sometimes differ severalfold. Only 9 of them aren't on metals (Ge(001), Si(001), TiO2(110), graphene), and there the median error is 31% (0.09 eV), or 26% in PBEsol.", "Against 26 measured adsorption energies of metal atoms, nearly all on metals, r²SCAN+rVV10's median error is 26% (0.53 eV; always guessing the measured median gives 15%), and it binds too strongly in 21. That misses our mark of 10%.", "A harder search from other starts, begun on another potential, was made for 19 random cases of this sort (4 slower ones, on the less symmetric faces above all, had not ended, and may do worse). It changed 1 of 18 barriers by over 0.03 eV (+0.12 eV), and 3 more had a value in only one of the searches. Rearranged structures are only met by chance, and it met one over 0.1 eV below the usual search's lowest in 4 of those cases. In one its lowest site was 0.1 eV (3%) lower.", "Thicker or wider slabs of this sort weren't tried with an adatom."], "meanings": "An adsorption energy is from the clean slab and the free atom, and is negative where the atom binds. A barrier for hopping is the highest saddle on the lowest route that was found from the adatom's lowest site to a copy of it, less that site's energy. A structure counts as rearranged, and not as a site, if an atom of the slab has left its place, or if the adatom lies over 2 Å below where it would touch the slab from above (by covalent radii). The capping Cl isn't counted in that height, so a site may lie between the caps or under them. At a site no such Cl has come off the slab.", "doubts": ["Some of these results are doubtful; see the notes after them."], "energies_eV": {"adsorption energy": {"r²SCAN+rVV10": -3.491, "rev-vdW-DF2": -3.675, "PBEsol": -4.525, "HSE06+D3(BJ)": -3.4}, "adsorption energy in the rearranged structure": {"r²SCAN+rVV10": -4.519}}, "not_found": ["r²SCAN+rVV10 has no barrier for hopping in the easiest direction, as the paths that were tried lead down into a rearranged structure."], "agreement_between_methods": ["The adsorption energy spans 1.125 eV among these 4 methods, or 30% of their mean size.", "They agree on the sign of each energy that more than one of them gives."], "sites_and_saddles_in_r²SCAN+rVV10": {"lowest site": {"nearest_neighbours_A": "3 Si at 2.50, 3 Cl at 2.58, 3 Si at 2.79", "height_over_the_clean_slab's_outermost_atom_A": -1.21, "most_displaced_atom_of_the_slab": "Si, by 0.15 Å", "adatom's_Bader_charge_e": 1.22, "adatom's_Hirshfeld_moment_muB": 1.71, "cell's_moment_muB": 2.5, "atoms_around_the_adatom_A": "Ti 0.00 0.00 0.00; Si 0.00 -2.31 -0.96; Si 2.00 1.16 -0.96; Si -2.01 1.15 -0.96; Cl -0.01 -2.27 1.21; Cl -1.97 1.13 1.21; Cl 1.97 1.14 1.21; Si -1.95 -1.13 -1.64; Si 1.95 -1.13 -1.64; Si 0.00 2.25 -1.64"}, "rearranged structure": {"energy_over_the_lowest_site_eV": -1.028, "nearest_neighbours_A": "1 Cl at 2.23, 2 Cl at 2.54, 1 Si at 2.56", "height_over_the_clean_slab's_outermost_atom_A": 0.13, "most_displaced_atom_of_the_slab": "Cl, by 2.42 Å, with its neighbours 1 Ti at 2.23 Å", "adatom's_Bader_charge_e": 1.46, "adatom's_Hirshfeld_moment_muB": 1.53, "cell's_moment_muB": 2.0, "highest_filled_and_lowest_empty_level_at_the_sampled_k_points_from_the_vacuum_eV": {"r²SCAN+rVV10": [-5.1, -4.97]}, "atoms_around_the_adatom_A": "Ti 0.00 0.00 0.00; Cl 0.62 -0.35 2.12; Cl -2.40 -0.79 -0.15; Cl -0.52 2.48 -0.15; Si 1.40 -0.81 -1.98; Si -0.45 0.26 -3.01; Si -2.44 -0.79 -2.31; Si -0.54 2.51 -2.31; Cl -0.52 -4.06 -0.13; Cl 3.26 2.48 -0.13"}}, "clean_surface": {"band_edges_on_a_Γ_centred_3x3_mesh_from_the_vacuum_eV": {"r²SCAN+rVV10": [-5.93, -4.74], "HSE06+D3(BJ)": [-6.26, -4.64]}, "the_same_at_the_k_points_of_the_adatom's_runs,_which_can_miss_the_edges": {"r²SCAN+rVV10": [-5.93, -4.74], "HSE06+D3(BJ)": [-6.26, -4.64]}}, "free_atom": {"moment_muB": {"r²SCAN+rVV10": 4.0, "rev-vdW-DF2": 3.5, "PBEsol": 4.0, "HSE06+D3(BJ)": 2.0}, "note": "Each is that method's lowest state, while the real atom has 2 unpaired electrons (by ASE's table)."}, "notes_on_the_results": {"doubts": ["The search met a structure in which the atom has gone beneath the surface, or displaced or reacted with its atoms, and which is 1.03 eV lower in r²SCAN+rVV10. So any barriers are those of a metastable adatom, and the barrier to that structure, which wasn't calculated, may be lower.", "In r²SCAN+rVV10 the lowest site has partly filled or nearly touching levels, so the energy and moment there may depend on the cell and the k-mesh, and no polaron was sought.", "For the lowest site, the program warned in HSE06+D3(BJ) that the state's uneven filling of the k-points may be an artefact of exact exchange.", "In HSE06+D3(BJ) the lowest site has partly filled or nearly touching levels, so the energy and moment there may depend on the cell and the k-mesh, and no polaron was sought."]}, "run_times": ["r²SCAN+rVV10 relaxation of a clean slab (72 atoms): 63 s on 16 vCPUs (AMD EPYC).", "search for sites and paths on the learned potential PET-MAD-S v1.6.0 (73 atoms): 203 s on 8 vCPUs (AMD EPYC).", "r²SCAN+rVV10 single points that steer the search in the DFT code, 2 runs (73 atoms): 56 to 164 s each on 16 vCPUs (AMD EPYC).", "search for sites and paths on the learned potential PET-OMAD-S v1.0.0, corrected to the DFT points so far, 3 runs (73 atoms): 125 to 444 s each on 8 vCPUs (AMD EPYC).", "r²SCAN+rVV10 points that settle a minimum, and its search for lower states, in the DFT code, 2 runs (73 atoms): 183 to 352 s each on 16 vCPUs (AMD EPYC).", "search for sites between the caps, on the learned potential PET-MAD-S v1.6.0 (73 atoms): 40 s on 16 vCPUs (Intel Xeon).", "search for sites between the caps, on the learned potential PET-OMat-S v1.0.0 (73 atoms): 47 s on 16 vCPUs (AMD EPYC).", "r²SCAN+rVV10 single point of a clean slab, with the search for lower states, in the DFT code (72 atoms): 93 s on 16 vCPUs (AMD EPYC).", "r²SCAN+rVV10 states of a free atom in the DFT code (1 atoms): 75 s on 8 vCPUs (AMD EPYC).", "r²SCAN+rVV10 single point of a clean slab, for its band edges, in the DFT code (72 atoms): 9 s on one H200.", "rev-vdW-DF2 relaxation of a clean slab, 2 runs (72 atoms): 29 to 135 s each on 16 vCPUs (AMD EPYC).", "rev-vdW-DF2 single point of a clean slab, with the search for lower states, in the DFT code (72 atoms): 70 s on 16 vCPUs (AMD EPYC).", "rev-vdW-DF2 states of a free atom in the DFT code (1 atoms): 124 s on 8 vCPUs (AMD EPYC).", "rev-vdW-DF2 points that settle a minimum, and its search for lower states, in the DFT code (73 atoms): 295 s on 16 vCPUs (Intel Xeon).", "PBEsol relaxation of a clean slab, 2 runs (72 atoms): 15 to 85 s each on 16 vCPUs (AMD EPYC).", "PBEsol single point of a clean slab, with the search for lower states, in the DFT code (72 atoms): 77 s on 16 vCPUs (AMD EPYC).", "PBEsol states of a free atom in the DFT code (1 atoms): 69 s on 8 vCPUs (AMD EPYC).", "PBEsol points that settle a minimum, and its search for lower states, in the DFT code (73 atoms): 97 s on 16 vCPUs (AMD EPYC).", "HSE06+D3(BJ) single point of a clean slab, with the search for lower states, in the DFT code (72 atoms): 25 s on one H200.", "HSE06+D3(BJ) states of a free atom in the DFT code (1 atoms): 41 s on 8 vCPUs (AMD EPYC).", "HSE06+D3(BJ) single point of a clean slab, for its band edges, in the DFT code (72 atoms): 11 s on one H200.", "HSE06+D3(BJ) single points, with the search for lower states, in the DFT code (73 atoms): 35 s on one H100."]}